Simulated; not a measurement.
{"formula": "RhIrO4", "space_group": "Cmmm", "property": "band gap", "method": {"name": "HSE06, without phonons or spin–orbit coupling", "program": "dft", "known_error": "In our tests HSE06 left no gap in two magnets that are measured to have one of about 1 eV or more."}, "notes": ["The calculation keeps the crystal's symmetry, so it could miss a gap that needs orbitals or charges to order, or atoms to pair.", "Spin–orbit coupling, which is left out, can open a gap in a partly filled 4d or 5d shell.", "An atomic sphere holds only a third to three quarters of a 4d or 5d ion's spin.", "The remaining notes are on the crystal's structure and ground state.", "Without a U, r²SCAN can turn an insulating oxide or halide with moments into a metal.", "r²SCAN can give a metal moments that are too large, or that the real one lacks, and can choose the wrong order."], "caution": "The crystal's structure or ground state is in some doubt; see the notes after the results.", "values": {"band_gap_eV": 0.0, "sizes_of_the_largest_moments_within_atomic_spheres_μB": {"Ir": 0.56, "O": 0.16}}, "structure": {"cell": {"a": 6.323, "b": 6.377, "c": 3.127}, "sites": [["Rh", "2a", 0, 0, 0], ["Ir", "2c", 0.5, 0, 0.5], ["O", "4h", 0.1956, 0, 0.5], ["O", "4i", 0, 0.31, 0]], "relaxed_in": "r²SCAN", "starting_structure": "a calculated one from the Open Quantum Materials Database"}, "ground_state": {"method": "r²SCAN", "program": "dft", "energy_above_hull_meV_per_atom": 0, "band_gap_eV": 0.0, "band_gap_with_spin_orbit_eV": 0.0, "magnetic_order": "antiferromagnetic", "kind_of_order_is_decided_in_this_method": false}, "notes_on_the_results": {"notes": ["The remaining notes are on the crystal's structure and ground state.", "The crystal's relaxation began in space group P2/m with 6 atoms in the primitive cell, and ended within 0.03 Å of the higher symmetry of space group Cmmm.", "The magnetic order is undecided, since the lowest states are too close to rank with confidence.", "Spin–orbit coupling takes the ground state's largest spin moment from 0.21 to 0.12 μB."]}, "run_times": {"this_property": ["HSE06 single point with band energies (12 atoms, 150 k-points, bands at 13 k-points, spin-polarised): 15 min on 16 vCPUs (AMD EPYC).", "PBEsol+U single point (12 atoms, 30 k-points, spin-polarised): 6 s on 4 vCPUs (AMD EPYC).", "HSE06 single point (12 atoms, 150 k-points, spin-polarised): 2.0 min on 16 vCPUs (AMD EPYC).", "Together these used 4.4 vCPU-hours."]}}